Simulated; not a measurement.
{"material": "amorphous SiO₂/largely crystalline HfO₂ with an oxide layer of 50% Al and 50% Be, at 3.6×10¹⁴ cations/cm²", "family": "thinner and thicker dipole layers between amorphous silica and largely crystalline hafnia", "design": {"dopant": "Be", "codopant": "Al", "share": 50, "cations": 4}, "added_cations_1e14_per_cm2": {"Al": 1.81, "Be": 1.81}, "method": "Learned potentials made this structure. NEP89 quenched the two films, and PET-MAD relaxed them, and then, with every mass set to 25 u, melted the middle of the stack at 5000 K, held it at 3200 K for 4.5 ps, cooled it to 1400 K in 9 ps and then to 100 K, and relaxed it. r²SCAN at 500 eV (PAW, Γ point, dipole correction) then relaxed it for up to 12 steps, towards 0.12 eV/Å. Atoms tagged 0 stayed where the potentials put them, and those tagged 2 moved as one body. The undoped stacks' and crystalline oxides' values were calculated beforehand in the DFT code, with the same PAW files. A threshold shift is the vacuum step of a blank, which is the same stack with a layer of HfO₂, less this stack's. The blank's layer has as many cations as this one. What HSE06 adds to the blank is taken from a blank with eight. No cell was tested for whether bonds still join the silica to the hafnia.", "check_against_measurements": "At this dose the method failed its check. With La, Al and Y, mean shifts from the blank were 0.165 V off, where predicting no shift gives 0.166, though the three came out in the measured order. From the stack with no layer, which wasn't the check's zero, they were 0.05 V off. The measured values were interpolated or scaled from other doses, and the other elements and quantities are unchecked at this one. Measured with Al alone, in other stacks: +40 mV for each 10¹⁴/cm² (Suarez-Segovia et al., IEEE Electron Device Letters), and +0.12 V for 0.56 nm of its oxide (Zheng et al., IEEE Transactions on Electron Devices, 2022). No measured shift was compared for Be.", "limits": "There is no silicon channel, gate metal or fixed charge, and the layer was put at the interface by hand. The potentials have no explicit long-range electrostatics. PET-MAD's energies favour large dipoles more than r²SCAN's do, so it probably exaggerates differences between layers. The slab's free faces can set its gap. The melt's height is fixed by an assumed volume for each oxide, which the added thickness mostly repeats.", "note": "This is one small glass. Its step scatters from glass to glass by 0.6 to 1.2 V, depending on the layer, so only the mean of many is a prediction. A state's shares are as the DFT code divides it among the atoms, and another division would give other shares.", "zero_of_the_shifts": "The blank only adds HfO₂ to HfO₂, which should shift nothing, yet its vacuum step lies 0.21 ± 0.05 V from that of the stack with no layer, for an unknown cause. So the zero of these shifts is unsure by about that much, and those from the blank were mostly more negative than the measured ones.", "threshold_shift_of_all_cells_V": {"mean": 0.135, "standard_error": 0.071, "cells": 126, "mean_from_the_stack_with_no_layer": 0.341}, "r2SCAN": {"vacuum_step_hafnia_less_silica_eV": -1.516, "slab_gap_eV": 3.697, "highest_filled_state_shares": {"O": 0.93, "Si": 0.01, "Hf": 0.05, "Be": 0.01, "Al": 0.0}, "lowest_empty_state_shares": {"O": 0.43, "Si": 0.0, "Hf": 0.56, "Be": 0.0, "Al": 0.0}, "threshold_shift_V": 0.114, "largest_force_left_eV_per_angstrom": 0.095, "dopants": {"Al": {"effective_coordination_number": 3.91, "oxygen_bond_angstrom": 1.774, "share_of_its_oxygens_on_Si": 0.25, "share_of_its_oxygens_on_Hf": 0.88}, "Be": {"effective_coordination_number": 2.81, "oxygen_bond_angstrom": 1.525, "share_of_its_oxygens_on_Si": 0.5, "share_of_its_oxygens_on_Hf": 0.67}}, "Si_O_Si_bridges": 42, "oxygens_on_one_Si": 12, "O_O_bonds": 0}, "structure_from_the_learned_potentials": {"cell_angstrom": [10.5, 10.5, 27.0], "elements": "O O O Si O Si Si Si Si O O O Si O O Si O O Si O Si O O Si O Si O Si O Si O O O O O Si O O Si O Si O O O O O O Si O O O O O O O Si O Si Si Si Si O Si O O O O O Si O O O O Hf O Hf Hf O O O O O O O O O Hf Hf O O O Hf O Hf O O O O Hf O Hf O O O Hf O Hf Hf O O O O Hf Hf Hf O Hf Hf O Hf O O O Hf Hf Hf O O O Hf O Hf O O O O O O O O Hf O O O O O O Be Al Al O Be O", "tags": "101001111001011111000011000010001111110101010010000100011110101101010100221221221222211121211122222122112111212212211112111122121221112121111222111111111", "positions_angstrom": [[2.235, 5.099, 10.495], [8.64, 5.703, 7.57], [2.505, 9.918, 9.108], [5.654, 4.928, 6.76], [6.681, 10.021, 8.87], [6.214, 1.096, 9.195], [2.402, 4.386, 11.919], [1.342, 9.553, 13.232], [1.358, 4.692, 9.197], [6.353, 4.644, 8.207], [8.553, 8.902, 7.452], [2.537, 6.551, 15.493], [1.719, 0.686, 8.551], [7.468, 8.39, 12.797], [7.304, 6.045, 11.843], [10.362, 8.759, 10.807], [5.003, 1.54, 10.258], [1.205, 3.178, 12.084], [2.967, 1.622, 5.982], [2.766, 3.223, 5.671], [8.082, 9.222, 8.949], [2.188, 3.916, 8.04], [7.524, 7.961, 9.925], [0.409, 2.479, 10.717], [8.873, 7.211, 5.423], [7.969, 4.474, 8.417], [9.904, 9.843, 5.411], [2.728, 4.519, 6.624], [8.346, 3.808, 12.733], [0.227, 0.651, 5.952], [0.451, 7.987, 6.792], [4.494, 1.259, 5.488], [0.08, 4.371, 14.566], [9.411, 9.66, 9.803], [8.185, 4.48, 10.017], [2.556, 8.356, 9.396], [1.41, 1.542, 9.882], [5.224, 9.403, 11.976], [8.563, 2.838, 6.029], [3.681, 3.442, 11.83], [8.208, 5.837, 5.999], [7.525, 1.643, 9.926], [2.876, 1.287, 7.576], [2.181, 5.411, 13.156], [8.455, 3.114, 7.643], [5.592, 3.574, 5.895], [4.397, 6.951, 12.731], [9.53, 8.482, 6.238], [0.432, 0.506, 7.568], [6.58, 5.996, 5.952], [1.726, 0.815, 5.29], [1.108, 8.074, 10.072], [4.114, 5.325, 6.886], [0.811, 6.047, 8.579], [7.326, 1.817, 5.614], [7.885, 7.518, 11.444], [5.016, 1.555, 12.95], [4.974, 2.469, 11.622], [4.04, 8.332, 11.955], [1.43, 6.865, 7.327], [8.204, 2.442, 13.663], [1.761, 5.754, 6.176], [7.481, 4.467, 11.485], [0.17, 3.752, 9.745], [8.563, 4.352, 5.343], [2.736, 8.993, 12.653], [5.712, 1.647, 7.727], [3.725, 7.946, 10.402], [5.797, 2.002, 6.156], [0.709, 8.34, 14.132], [2.737, 7.598, 7.957], [9.898, 2.016, 5.648], [8.332, 2.978, 19.897], [9.806, 9.977, 21.281], [1.758, 2.742, 15.977], [9.808, 2.977, 21.282], [1.969, 8.227, 20.178], [9.875, 8.771, 17.236], [0.602, 4.725, 21.649], [3.082, 6.477, 19.894], [1.476, 0.555, 13.844], [5.803, 6.479, 19.7], [8.661, 1.228, 21.71], [3.41, 4.727, 21.708], [8.33, 6.48, 19.898], [4.658, 5.475, 16.839], [6.241, 7.122, 16.841], [0.658, 6.389, 14.512], [0.601, 8.228, 21.652], [9.615, 1.952, 14.269], [5.802, 9.977, 19.7], [2.991, 6.595, 17.461], [6.144, 6.438, 14.856], [9.485, 6.968, 17.918], [0.556, 2.976, 19.694], [5.85, 1.227, 21.657], [3.084, 2.977, 19.893], [8.662, 8.229, 21.71], [4.556, 2.976, 21.284], [5.118, 2.363, 16.707], [7.219, 1.228, 20.185], [3.409, 1.228, 21.707], [0.022, 6.165, 16.483], [1.805, 8.067, 18.131], [7.221, 4.728, 20.184], [7.382, 1.103, 17.862], [0.44, 2.521, 17.54], [1.152, 9.923, 17.452], [0.553, 9.976, 19.695], [7.914, 5.853, 17.127], [0.554, 6.478, 19.695], [8.662, 4.73, 21.709], [8.211, 10.018, 16.916], [7.217, 8.229, 20.187], [1.971, 4.726, 20.178], [2.512, 9.754, 16.163], [4.157, 5.936, 14.384], [0.963, 2.431, 14.113], [9.418, 3.676, 17.196], [4.553, 9.977, 21.285], [8.991, 6.4, 14.394], [7.596, 1.266, 12.717], [2.318, 4.693, 17.952], [5.974, 10.401, 13.495], [1.97, 1.228, 20.178], [9.806, 6.478, 21.281], [0.338, 9.754, 11.964], [5.851, 4.726, 21.654], [7.492, 3.098, 15.078], [4.554, 6.476, 21.284], [5.805, 2.976, 19.7], [3.678, 3.585, 16.564], [4.869, 9.619, 14.841], [6.119, 3.634, 11.508], [3.408, 8.227, 21.706], [4.45, 8.054, 16.993], [0.601, 1.228, 21.649], [10.051, 0.783, 16.998], [7.434, 8.412, 15.701], [1.891, 1.2, 18.14], [8.858, 4.677, 15.62], [3.081, 9.978, 19.894], [8.33, 9.978, 19.897], [5.849, 8.227, 21.659], [9.519, 7.518, 11.448], [9.694, 1.771, 11.362], [7.254, 0.494, 15.368], [3.932, 9.28, 15.972], [6.728, 1.876, 16.366], [7.56, 7.41, 14.253], [7.513, 8.245, 18.103], [8.246, 1.43, 11.213], [3.922, 4.023, 14.68]]}, "structure_after_r2SCAN": {"cell_angstrom": [10.5, 10.5, 27.0], "elements": "O O O Si O Si Si Si Si O O O Si O O Si O O Si O Si O O Si O Si O Si O Si O O O O O Si O O Si O Si O O O O O O Si O O O O O O O Si O Si Si Si Si O Si O O O O O Si O O O O Hf O Hf Hf O O O O O O O O O Hf Hf O O O Hf O Hf O O O O Hf O Hf O O O Hf O Hf Hf O O O O Hf Hf Hf O Hf Hf O Hf O O O Hf Hf Hf O O O Hf O Hf O O O O O O O O Hf O O O O O O Be Al Al O Be O", "tags": "101001111001011111000011000010001111110101010010000100011110101101010100221221221222211121211122222122112111212212211112111122121221112121111222111111111", "positions_angstrom": [[2.367, 5.08, 10.421], [8.64, 5.703, 7.57], [2.497, 9.924, 9.126], [5.654, 4.928, 6.76], [6.681, 10.021, 8.87], [6.264, 1.099, 9.168], [2.564, 4.348, 11.824], [1.52, 9.508, 13.107], [1.394, 4.712, 9.188], [6.353, 4.644, 8.207], [8.553, 8.902, 7.452], [2.841, 6.493, 15.332], [1.719, 0.686, 8.551], [7.632, 8.396, 12.713], [7.404, 6.026, 11.857], [10.419, 8.725, 10.77], [5.094, 1.528, 10.251], [1.342, 3.173, 12.0], [2.967, 1.622, 5.982], [2.766, 3.223, 5.671], [8.082, 9.222, 8.949], [2.188, 3.916, 8.04], [7.542, 7.924, 9.874], [0.482, 2.517, 10.68], [8.873, 7.211, 5.423], [7.969, 4.474, 8.417], [9.904, 9.843, 5.411], [2.728, 4.519, 6.624], [8.478, 3.783, 12.714], [0.227, 0.651, 5.952], [0.451, 7.987, 6.792], [4.494, 1.259, 5.488], [0.328, 4.312, 14.362], [9.42, 9.637, 9.815], [8.222, 4.477, 10.007], [2.609, 8.359, 9.378], [1.469, 1.581, 9.852], [5.428, 9.381, 11.786], [8.563, 2.838, 6.029], [3.8, 3.362, 11.776], [8.208, 5.837, 5.999], [7.611, 1.635, 9.847], [2.876, 1.287, 7.576], [2.41, 5.386, 13.044], [8.455, 3.114, 7.643], [5.592, 3.574, 5.895], [4.582, 6.972, 12.615], [9.53, 8.482, 6.238], [0.432, 0.506, 7.568], [6.58, 5.996, 5.952], [1.726, 0.815, 5.29], [1.185, 8.038, 10.078], [4.114, 5.325, 6.886], [0.811, 6.047, 8.579], [7.326, 1.817, 5.614], [7.965, 7.482, 11.366], [5.188, 1.46, 12.927], [5.105, 2.408, 11.631], [4.218, 8.336, 11.814], [1.43, 6.865, 7.327], [8.371, 2.352, 13.566], [1.761, 5.754, 6.176], [7.58, 4.445, 11.492], [0.198, 3.806, 9.762], [8.563, 4.352, 5.343], [2.913, 9.04, 12.459], [5.712, 1.647, 7.727], [3.848, 7.932, 10.283], [5.797, 2.002, 6.156], [0.961, 8.266, 14.0], [2.737, 7.598, 7.957], [9.898, 2.016, 5.648], [8.7, 2.862, 19.668], [10.174, 9.862, 21.053], [2.013, 2.686, 15.788], [10.175, 2.862, 21.053], [2.336, 8.111, 19.95], [10.194, 8.646, 17.007], [0.969, 4.61, 21.421], [3.449, 6.361, 19.665], [1.654, 0.5, 13.729], [6.17, 6.363, 19.471], [9.028, 1.113, 21.482], [3.777, 4.612, 21.479], [8.698, 6.365, 19.669], [4.967, 5.358, 16.652], [6.562, 6.992, 16.688], [0.947, 6.312, 14.369], [0.969, 8.112, 21.424], [9.796, 1.914, 14.17], [6.169, 9.862, 19.472], [3.316, 6.482, 17.286], [6.448, 6.324, 14.696], [9.82, 6.853, 17.707], [0.923, 2.861, 19.465], [6.218, 1.111, 21.428], [3.452, 2.862, 19.665], [9.029, 8.114, 21.482], [4.923, 2.86, 21.055], [5.353, 2.212, 16.535], [7.587, 1.113, 19.957], [3.776, 1.112, 21.478], [0.364, 6.038, 16.321], [2.136, 7.968, 17.916], [7.588, 4.613, 19.955], [7.692, 0.996, 17.682], [0.728, 2.406, 17.36], [1.468, 9.814, 17.228], [0.92, 9.86, 19.466], [8.238, 5.731, 16.946], [0.921, 6.362, 19.466], [9.03, 4.614, 21.481], [8.52, 9.901, 16.736], [7.585, 8.113, 19.958], [2.338, 4.61, 19.95], [2.83, 9.628, 15.949], [4.452, 5.892, 14.237], [1.149, 2.373, 13.976], [9.735, 3.566, 16.944], [4.92, 9.861, 21.056], [9.275, 6.339, 14.256], [7.75, 1.206, 12.606], [2.641, 4.575, 17.757], [6.208, 10.277, 13.357], [2.337, 1.112, 19.949], [10.174, 6.362, 21.053], [0.407, 9.711, 11.927], [6.218, 4.611, 21.426], [7.664, 2.987, 14.98], [4.921, 6.36, 21.056], [6.173, 2.861, 19.471], [3.954, 3.47, 16.354], [5.151, 9.399, 14.663], [6.23, 3.6, 11.549], [3.776, 8.112, 21.477], [4.772, 7.936, 16.852], [0.969, 1.113, 21.421], [10.352, 0.671, 16.809], [7.721, 8.306, 15.548], [2.217, 1.091, 17.909], [9.102, 4.559, 15.394], [3.448, 9.862, 19.666], [8.697, 9.863, 19.669], [6.217, 8.112, 21.43], [9.592, 7.446, 11.342], [9.781, 1.792, 11.324], [7.496, 0.37, 15.209], [4.24, 9.12, 15.819], [6.968, 1.74, 16.216], [7.837, 7.326, 14.104], [7.851, 8.132, 17.905], [8.36, 1.396, 11.11], [4.21, 3.972, 14.497]]}, "run_times": ["melt and quench of 2 cells with the learned potential PET-MAD, 64 runs (153 atoms): 2,022 to 5,559 s each on 4 vCPUs (AMD EPYC, Intel Xeon).", "r²SCAN relaxation, 128 runs (153 atoms): 87 to 717 s each on 16 vCPUs (AMD EPYC, Intel Xeon).", "HSE06 single point, 4 runs (153 atoms): 352 to 826 s each on 16 vCPUs (AMD EPYC, Intel Xeon)."]}